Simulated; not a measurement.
{"material": "amorphous La₅₉Hf₄₁ oxide", "family": "amorphous high-κ oxides", "design": {"base": "La", "second": "Hf", "second_percent": 41, "third": null, "third_percent": 0, "fourth": null, "fourth_percent": 0, "nitrogen": 0}, "nominal_atomic_percent": {"Hf": 15.16, "La": 21.81, "O": 63.03}, "method": "One cell of this glass, which learned potentials quenched from the melt and DFT then relaxed. One cell's values scatter about the glass's. Springs kept the hot anions from pairing. So fast a quench leaves more disorder than a real glass has, and the composition may really crystallise or unmix. VASP then calculated the cells in r²SCAN+rVV10 at one k-point, without spin. A cell counts as relaxed if no force is over 0.15 eV/Å. A learned potential proposes how the ions follow a strain or a field, and directions in which it slides are pinned. That can leave one cell's modulus a fifth too high. The moduli are Voigt's averages, an upper bound. Neighbours are counted within 1.32 times the cation's usual distance to its three nearest anions, and their means are over the cations. The mean bond length averages each kind of bond's median. The formation energy is from the elements' crystals and molecules, whose runs had their own cutoff and k-meshes, with no correction. The electrons' responses are plain r²SCAN's. The spectrum is of independent electrons on a finer mesh, with the empty bands raised by HSE06's shift. Tauc's line is fitted where α is 30,000 to 200,000 per cm, and no gap is given where it ends well below the cells' lowest transitions. The index is at 633 nm, from ε∞ in a finite field, with that spectrum's dispersion.", "check_against_measurements": {"summary": "Against measurements on dense films and bulk glasses of oxides and oxynitrides, this method's mean error, and its root-mean-square error in a change, were: density 1% low and 5% (45 cases); Young's modulus 18% low and 21% (29 cases); index 1% high and 3% (34 cases); dielectric constant κ 3% low and 37% (76 cases); Tauc gap 13% low and 23% (31 cases, and 1 with no value). Over amorphous materials of all sorts, they were 1% high and 2% for 50 bond lengths, and 1% high and 13% for 53 coordination numbers. No formation energy or thermal conductivity was compared.", "properties": {"density": {"bar": "met", "least_change_taken_as_resolved": "12%"}, "Young's modulus": {"bar": "missed, with an error in a change of 21% (23% among films), against a bar of 11% and 64% for predicting no change", "least_change_taken_as_resolved": "26%"}, "refractive index": {"bar": "missed, with an error in a change of 4.1% among films, against a bar of 3.5% and 19% for predicting no change", "least_change_taken_as_resolved": "7%"}, "dielectric constant κ": {"bar": "missed, with an error in a change of 37% (45% among films), against a bar of 15% and 90% for predicting no change", "least_change_taken_as_resolved": "57%"}, "Tauc gap": {"bar": "missed, with an error in a change of 23%, against a bar of 9% and 39% for predicting no change", "least_change_taken_as_resolved": "26%"}, "mean bond length": {"bar": "missed, with an error in a change of 2.7% among films, against a bar of 2% and 22% for predicting no change", "least_change_taken_as_resolved": "4%"}, "mean coordination number": {"bar": "missed, with an error in a change of 13% (15% among films), against a bar of 10% and 69% for predicting no change", "least_change_taken_as_resolved": "17%"}}}, "known_limit": "In the comparison with measurements, five of nine films with much La or Zr had a calculated κ of 1.6 to 1.8 times the measured one, though two of LaLuO₃ had a third too little. So a rise in κ that comes from adding either may not be real.", "atoms_in_the_cell": {"Hf": 16, "La": 22, "O": 65}, "density_g_per_cm3": 7.69, "youngs_modulus_gpa": 95.504, "mean_coordination": 6.763, "mean_bond_length_angstrom": 2.352, "formation_energy_ev_per_atom": -3.762, "static_dielectric_constant": 23.76, "refractive_index": 2.099, "tauc_gap_ev": 5.162, "bulk_modulus_gpa": 104.948, "shear_modulus_gpa": 35.416, "electronic_dielectric_constant": 4.273, "hse06_gap_between_levels_at_gamma_ev": 4.662, "failures": [], "structure_from_the_learned_potential": {"cubic_cell_side_angstrom": 11.5, "positions_angstrom": {"Hf": [[1.94, 4.887, 0.178], [7.922, 1.491, 0.259], [1.516, 3.246, 2.982], [6.327, 7.446, 4.354], [3.263, 8.82, 0.867], [9.459, 10.211, 0.777], [0.693, 4.7, 5.633], [6.096, 0.967, 9.252], [9.356, 1.1, 8.784], [10.156, 4.573, 1.368], [9.407, 5.475, 4.249], [3.879, 5.298, 5.508], [4.333, 6.145, 1.62], [10.907, 6.723, 10.356], [0.517, 7.816, 6.257], [7.088, 2.884, 6.482]], "La": [[6.282, 3.76, 3.103], [6.482, 10.364, 6.664], [0.243, 1.793, 11.27], [2.658, 6.939, 8.927], [6.186, 10.185, 2.086], [7.97, 7.108, 0.962], [2.564, 3.083, 8.546], [5.786, 8.965, 10.202], [0.817, 7.078, 2.797], [0.826, 9.99, 10.579], [10.006, 4.368, 8.083], [3.265, 9.032, 4.88], [3.96, 1.432, 5.164], [4.019, 1.659, 0.692], [6.888, 6.593, 7.536], [2.966, 10.745, 8.148], [0.338, 0.983, 6.152], [9.375, 1.681, 3.482], [6.08, 4.357, 10.555], [9.502, 9.114, 4.497], [0.806, 10.965, 2.906], [9.417, 9.226, 8.669]], "O": [[6.309, 5.532, 1.27], [5.321, 3.797, 5.595], [2.594, 1.291, 7.143], [9.33, 5.366, 11.247], [1.925, 0.392, 9.998], [5.617, 6.59, 9.523], [0.174, 2.096, 3.997], [11.233, 11.28, 0.816], [10.149, 8.607, 11.06], [4.954, 7.03, 5.974], [0.638, 3.239, 7.021], [1.365, 9.194, 1.236], [4.958, 5.852, 3.607], [8.961, 2.165, 7.094], [10.656, 6.996, 4.814], [2.467, 3.697, 4.832], [3.345, 5.07, 7.44], [4.109, 4.534, 0.262], [5.162, 10.725, 8.743], [4.573, 2.138, 2.958], [2.898, 6.78, 0.098], [10.56, 2.606, 9.441], [4.0, 10.623, 1.4], [1.01, 5.393, 9.831], [7.619, 9.344, 0.293], [9.485, 6.724, 8.884], [9.238, 0.138, 10.699], [9.538, 2.544, 0.94], [9.67, 6.332, 2.37], [10.306, 11.329, 4.587], [7.55, 8.214, 2.947], [1.944, 1.588, 1.891], [2.195, 3.065, 10.823], [6.497, 2.741, 0.893], [3.195, 7.757, 2.636], [5.945, 1.447, 7.154], [3.222, 9.112, 10.255], [5.243, 8.022, 0.97], [7.406, 2.203, 4.612], [7.801, 11.328, 8.357], [0.093, 4.763, 3.582], [7.485, 8.369, 5.756], [0.37, 6.02, 7.148], [7.668, 2.2, 9.834], [0.467, 3.667, 1.188], [2.24, 8.606, 7.095], [8.866, 3.986, 2.947], [8.248, 0.117, 1.848], [5.439, 9.284, 4.095], [10.23, 9.362, 2.38], [10.486, 8.959, 6.709], [10.101, 4.372, 5.74], [2.514, 5.008, 2.21], [7.458, 4.383, 7.814], [4.792, 2.421, 9.708], [10.815, 11.341, 8.276], [0.188, 6.11, 0.695], [4.328, 10.712, 6.166], [6.185, 0.284, 11.187], [0.565, 8.039, 9.321], [2.048, 6.351, 5.136], [7.163, 8.718, 8.405], [2.128, 11.497, 4.726], [0.916, 8.891, 4.464], [7.536, 5.789, 4.829]]}}, "structure_relaxed_by_dft": {"cubic_cell_side_angstrom": 11.45, "positions_angstrom": {"Hf": [[1.929, 4.868, 0.17], [7.883, 1.45, 0.335], [1.851, 3.121, 2.911], [6.305, 7.444, 4.351], [3.245, 8.799, 0.851], [9.447, 10.124, 0.8], [0.619, 4.547, 5.438], [6.116, 0.956, 9.2], [9.345, 1.086, 8.797], [10.189, 4.554, 1.415], [9.306, 5.514, 4.204], [3.827, 5.309, 5.479], [4.298, 6.136, 1.604], [10.884, 6.667, 10.284], [0.527, 7.712, 6.253], [7.079, 2.868, 6.412]], "La": [[6.177, 3.759, 3.094], [6.433, 10.287, 6.626], [0.221, 1.774, 11.258], [2.783, 6.931, 8.944], [6.192, 10.106, 2.06], [7.939, 7.014, 0.918], [2.461, 3.189, 8.502], [5.799, 8.956, 10.162], [0.766, 7.093, 2.774], [0.807, 9.946, 10.467], [9.965, 4.334, 7.981], [3.258, 9.002, 4.88], [3.924, 1.478, 5.248], [3.85, 1.484, 0.485], [6.791, 6.526, 7.491], [2.959, 10.711, 8.152], [0.354, 0.954, 6.141], [9.428, 1.84, 3.541], [6.044, 4.296, 10.508], [9.493, 9.144, 4.501], [0.849, 10.887, 2.853], [9.374, 9.132, 8.61]], "O": [[6.252, 5.462, 1.272], [5.306, 3.793, 5.57], [2.587, 1.331, 7.166], [9.332, 5.307, 11.204], [2.128, 0.363, 10.179], [5.522, 6.566, 9.481], [0.355, 2.32, 4.122], [11.187, 11.172, 0.772], [10.123, 8.529, 10.99], [4.887, 7.096, 5.935], [0.568, 3.183, 6.96], [1.345, 9.132, 1.18], [4.917, 5.859, 3.607], [8.926, 2.08, 7.052], [10.525, 7.024, 4.81], [2.505, 3.723, 4.909], [3.423, 5.103, 7.45], [4.06, 4.609, 0.135], [5.144, 10.685, 8.715], [3.921, 2.507, 2.928], [2.847, 6.801, 0.122], [10.534, 2.614, 9.401], [3.986, 10.6, 1.421], [1.074, 5.352, 9.748], [7.625, 9.261, 0.263], [9.445, 6.665, 8.832], [9.184, 0.14, 10.701], [9.526, 2.507, 1.025], [9.626, 6.348, 2.324], [10.35, 11.374, 4.494], [7.508, 8.146, 2.913], [1.804, 1.411, 1.779], [2.196, 3.031, 10.776], [6.387, 2.616, 0.992], [3.197, 7.775, 2.64], [5.948, 1.434, 7.106], [3.251, 9.066, 10.19], [5.224, 7.999, 0.96], [7.314, 2.138, 4.522], [7.797, 11.261, 8.333], [11.446, 4.832, 3.453], [7.514, 8.319, 5.736], [0.247, 5.864, 6.994], [7.663, 2.186, 9.854], [0.558, 3.621, 1.224], [2.26, 8.537, 7.077], [8.715, 4.047, 2.885], [8.24, 0.069, 1.9], [5.51, 9.361, 4.162], [10.247, 9.25, 2.378], [10.51, 8.984, 6.684], [9.937, 4.232, 5.577], [2.537, 5.018, 2.199], [7.418, 4.33, 7.787], [4.777, 2.384, 9.648], [10.87, 11.283, 8.413], [0.202, 6.063, 0.665], [4.274, 10.689, 6.193], [6.175, 0.223, 11.126], [0.567, 7.981, 9.215], [1.978, 6.302, 5.101], [7.114, 8.646, 8.347], [2.145, 0.029, 4.713], [0.915, 8.853, 4.48], [7.434, 5.756, 4.846]]}}, "run_times": ["melt and quench on the learned potential PET-MAD-S 1.6 (with VASP's single points, to correct its pressure), 5 runs (100 atoms): 4,821 to 12,018 s each on 4 vCPUs (AMD EPYC, Intel Xeon).", "r²SCAN+rVV10 relaxation in VASP, 6 runs (100 to 103 atoms): 578 to 1,231 s each on 16 vCPUs (AMD EPYC, Intel Xeon).", "r²SCAN response to a field in VASP, 4 runs (100 to 103 atoms): 1,911 to 3,704 s each on 16 vCPUs (Intel Xeon).", "r²SCAN+rVV10 force constants in VASP, 4 runs (100 to 103 atoms): 1,093 to 2,779 s each on 16 vCPUs (AMD EPYC, Intel Xeon).", "r²SCAN+rVV10 elastic constants in VASP, 6 runs (100 to 103 atoms): 1,703 to 6,349 s each on 16 vCPUs (AMD EPYC, Intel Xeon).", "HSE06 levels in VASP, 4 runs (100 to 103 atoms): 337 to 788 s each on 16 vCPUs (AMD EPYC, Intel Xeon).", "r²SCAN optical spectrum in VASP, 4 runs (100 to 103 atoms): 1,047 to 1,481 s each on 16 vCPUs (AMD EPYC, Intel Xeon).", "melt and quench on the learned potential PET-MAD-S 1.6 (103 atoms): 7,863 s on 4 vCPUs (Intel Xeon)."]}